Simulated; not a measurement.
{"formula": "C8H6EuNO8", "space_group": "P-1", "property": "magnetic ground state among collinear orders", "method": {"name": "r²SCAN+rVV10", "program": "dft", "known_error": "On compounds whose moments are Eu's in our tests, it told rightly whether a magnet has a net moment or is an antiferromagnet in 40 of 65, gave a net moment to 25 of the 51 antiferromagnets, and gave moments to all 6 that have no magnetic order. Its competing phases and elements may have used one too. Put on one zero, their energies agreed within 0.13 meV per atom in nine of ten, but about one magnetic run in fifty ended in another state."}, "notes": ["The moments are spins alone, and a site's is that within a sphere whose radius is about 0.4 of its atom's shortest bond.", "r²SCAN puts Eu's filled 4f levels too high, which narrows the gap of a compound of divalent Eu or closes it, and its volume can be 5% too small. It also binds trivalent Eu too weakly, by about 0.6 eV for each Eu atom beyond its usual error, in our test against measurement.", "Beside the open 4f shell of trivalent Ce, Eu or Yb, the gap in r²SCAN+rVV10 usually opens at the 4f levels, and was 4 to 8 times too narrow in our tests on five oxides."], "caution": "Some of these results are doubtful; see the notes after them.", "structure": {"cell": {"a": 8.365, "b": 8.031, "c": 8.739, "alpha": 107.49, "beta": 113.25, "gamma": 89.42}, "sites": [["N", "2i", 0.0919, 0.3637, 0.2843], ["H", "2i", 0.0729, 0.1777, 0.8806], ["H", "2i", 0.1059, 0.6178, 0.6286], ["H", "2i", 0.2828, 0.3459, 0.1882], ["H", "2i", 0.3315, 0.7947, 0.9279], ["H", "2i", 0.3792, 0.8031, 0.5426], ["H", "2i", 0.3658, 0.6012, 0.4648], ["Eu", "2i", 0.3425, 0.2358, 0.6173], ["C", "2i", 0.0265, 0.2196, -0.0161], ["C", "2i", 0.0504, 0.9192, 0.5068], ["C", "2i", 0.0774, 0.6665, 0.7434], ["C", "2i", 0.147, 0.8231, 0.0474], ["C", "2i", 0.1444, 0.3133, 0.1511], ["C", "2i", 0.1984, 0.7622, 0.909], ["C", "2i", 0.2744, 0.9374, 0.2242], ["C", "2i", 0.459, 0.4376, 0.0307], ["O", "2i", 0.0396, 0.229, 0.5699], ["O", "2i", 0.2128, 0.0438, 0.3184], ["O", "2i", 0.2133, 0.9499, 0.5938], ["O", "2i", 0.2118, 0.4359, 0.4468], ["O", "2i", 0.3578, 0.3064, 0.9135], ["O", "2i", 0.4348, 0.9231, 0.2665], ["O", "2i", 0.4328, 0.711, 0.4848], ["O", "2i", 0.5023, 0.4781, 0.1937]], "relaxed_in": "r²SCAN+rVV10", "starting_structure": "a measured one from the Crystallography Open Database"}, "values": {"magnetic_order": "ferromagnetic", "kind_of_order_is_decided_in_this_method": false, "net_moment_μB_per_formula_unit": 6.0, "magnetisation_T": 0.27, "site_moments_μB": {"Eu": 5.97}}, "ground_state": {"method": "r²SCAN+rVV10", "program": "dft", "energy_above_hull_meV_per_atom": 221}, "notes_on_the_results": {"notes": ["The lowest orders that were compared lie within 1 meV per magnetic atom of each other, so in this method the crystal would order only below about 10 K, if at all, unless other pairs of spins couple more strongly.", "Its volume ends 5% smaller than in the measured structure from which it began.", "Its Eu has a moment of about 6 μB, which marks it as trivalent, or nearly so. The real trivalent ion has no moment in its ground state, since its orbital moment, which is left out here, cancels its spin. r²SCAN+rVV10 also puts its one empty majority-spin 4f level at or just above the Fermi level, which closes any real gap or makes it far too narrow.", "The magnetic order is undecided, since the lowest states are too close to rank with confidence. One of them has opposed spins and no net moment, and the values are for another.", "This is the lowest state found from 21 collinear starts. With the full k-points, and relaxed only where that promised a gain, the best other state, in which the share of Eu–Eu pairs that are opposed is all at 4.99 Å, half at 6.24 Å and none at 7.11 Å, lies within 0.1 meV per Eu of it."]}}